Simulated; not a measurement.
{"formula": "MnIrSn", "space_group": "F-43m", "property": "cell", "units": {"volume": "Å³ per atom", "a": "Å"}, "notes": ["A calculated cell leaves out zero-point and thermal expansion, unless its method names them.", "The starting structure is a calculated one from the Open Quantum Materials Database, with 3 atoms in the primitive cell.", "Each ground state has the lowest of a few collinear magnetic orders, which needn't be the real crystal's.", "A method without structure_from relaxed the crystal itself. Its time sums all of its runs on this crystal, with any search of magnetic orders. A method with structure_from starts from that ground state, whose runs its time leaves out, and so does one with relaxed_again_from, which then relaxes the crystal by its own method. Runs on elements and free atoms, which many crystals share, are mostly left out too. Machines differ, so like runs' times can differ severalfold. K-points are counted before symmetry."], "calculated": {"learned potentials": [{"method": "MACE-MPA-0 (a learned potential that was trained on PBE), at its own relaxed structure and not DFT's", "program": "UPET 0.3.1; MACE 0.3.16; ASE 3.30", "calculation": "a look by learned potentials", "values": {"volume": 19.48}, "vCPU_hours": 0.37, "longest_run": "The learned potentials MACE-MPA-0, PET-MAD, PET-OMat and PET-OMATPES, relaxation in each (12 atoms): 45 s on 4 vCPUs (AMD EPYC)", "time_is_shared_with": ["PET-OMATPES", "PET-OMat"]}, {"method": "PET-OMat (a learned potential that was trained on PBE), at its own relaxed structure and not DFT's", "program": "UPET 0.3.1; MACE 0.3.16; ASE 3.30", "calculation": "a look by learned potentials", "values": {"volume": 19.34}, "vCPU_hours": 0.37, "longest_run": "The learned potentials MACE-MPA-0, PET-MAD, PET-OMat and PET-OMATPES, relaxation in each (12 atoms): 45 s on 4 vCPUs (AMD EPYC)", "time_is_shared_with": ["PET-OMATPES", "MACE-MPA-0"]}, {"method": "PET-OMATPES (a learned potential that was trained on r²SCAN), at its own relaxed structure and not DFT's", "program": "UPET 0.3.1; MACE 0.3.16; ASE 3.30", "calculation": "a look by learned potentials", "values": {"volume": 19.46}, "vCPU_hours": 0.37, "longest_run": "The learned potentials MACE-MPA-0, PET-MAD, PET-OMat and PET-OMATPES, relaxation in each (12 atoms): 45 s on 4 vCPUs (AMD EPYC)", "time_is_shared_with": ["PET-OMat", "MACE-MPA-0"]}], "the local density approximation": [{"method": "LDA", "program": "our DFT code", "values": {"volume": 17.94, "a": 5.993}, "magnetic_order": "antiferromagnetic", "vCPU_hours": 0.45, "longest_run": "Our DFT code, LDA single point (12 atoms, 216 k-points, spin-polarised, light settings): 64 s on 4 vCPUs (AMD EPYC)"}], "GGAs": [{"method": "AM05", "program": "VASP 6.6.1", "values": {"volume": 18.47, "a": 6.052}, "magnetic_order": "antiferromagnetic"}, {"method": "BLYP", "program": "our DFT code", "values": {"volume": 20.32, "a": 6.247}, "magnetic_order": "antiferromagnetic", "vCPU_hours": 0.5, "longest_run": "Our DFT code, BLYP single point (12 atoms, 128 k-points, spin-polarised, light settings): 48 s on 4 vCPUs (AMD EPYC)"}, {"method": "PBE", "program": "VASP 6.6.1", "values": {"volume": 19.36, "a": 6.147}, "magnetic_order": "antiferromagnetic"}, {"method": "PBE", "program": "our DFT code", "values": {"volume": 19.34, "a": 6.145}, "magnetic_order": "antiferromagnetic", "vCPU_hours": 0.41, "longest_run": "Our DFT code, PBE single point (12 atoms, 128 k-points, spin-polarised, light settings): 49 s on 4 vCPUs (AMD EPYC)"}, {"method": "PBEsol", "program": "our DFT code", "values": {"volume": 18.53, "a": 6.058}, "magnetic_order": "antiferromagnetic", "vCPU_hours": 0.39, "longest_run": "Our DFT code, PBEsol single point (12 atoms, 128 k-points, spin-polarised, light settings): 46 s on 4 vCPUs (AMD EPYC)"}, {"method": "PBEsol", "program": "VASP 6.6.1", "values": {"volume": 18.53, "a": 6.058}, "magnetic_order": "antiferromagnetic"}, {"method": "revPBE", "program": "our DFT code", "values": {"volume": 19.71, "a": 6.185}, "magnetic_order": "antiferromagnetic", "vCPU_hours": 0.31, "longest_run": "Our DFT code, revPBE single point (12 atoms, 128 k-points, spin-polarised, light settings): 47 s on 4 vCPUs (AMD EPYC)"}, {"method": "RPBE", "program": "our DFT code", "values": {"volume": 19.86, "a": 6.199}, "magnetic_order": "antiferromagnetic", "vCPU_hours": 0.34, "longest_run": "Our DFT code, RPBE single point (12 atoms, 128 k-points, spin-polarised, light settings): 51 s on 4 vCPUs (AMD EPYC)"}], "GGAs with dispersion forces": [{"method": "BEEF-vdW", "program": "VASP 6.6.1", "values": {"volume": 19.85, "a": 6.199}, "magnetic_order": "antiferromagnetic"}, {"method": "optB86b-vdW", "program": "VASP 6.6.1", "values": {"volume": 18.95, "a": 6.104}, "magnetic_order": "antiferromagnetic"}, {"method": "optB88-vdW", "program": "VASP 6.6.1", "values": {"volume": 19.3, "a": 6.141}, "magnetic_order": "antiferromagnetic"}, {"method": "PBE+D3", "program": "our DFT code", "values": {"volume": 18.79, "a": 6.086}, "magnetic_order": "antiferromagnetic", "vCPU_hours": 0.35, "longest_run": "Our DFT code, PBE+D3 single point (12 atoms, 128 k-points, spin-polarised, light settings): 47 s on 4 vCPUs (AMD EPYC)"}, {"method": "rev-vdW-DF2", "program": "VASP 6.6.1", "values": {"volume": 19.0, "a": 6.109}, "magnetic_order": "antiferromagnetic"}, {"method": "revPBE+D3", "program": "our DFT code", "values": {"volume": 18.66, "a": 6.072}, "magnetic_order": "antiferromagnetic", "vCPU_hours": 0.45, "longest_run": "Our DFT code, revPBE+D3 single point (12 atoms, 128 k-points, spin-polarised, light settings): 50 s on 4 vCPUs (AMD EPYC)"}, {"method": "rVV10", "program": "VASP 6.6.1", "values": {"volume": 19.77, "a": 6.191}, "magnetic_order": "antiferromagnetic"}, {"method": "vdW-DF-cx", "program": "VASP 6.6.1", "values": {"volume": 18.7, "a": 6.077}, "magnetic_order": "antiferromagnetic"}, {"method": "vdW-DF2", "program": "VASP 6.6.1", "values": {"volume": 21.17, "a": 6.334}, "magnetic_order": "antiferromagnetic"}, {"method": "vdW-DF3-opt2", "program": "VASP 6.6.1", "values": {"volume": 18.92, "a": 6.1}, "magnetic_order": "antiferromagnetic"}], "meta-GGAs": [{"method": "LAK", "program": "VASP 6.6.1", "values": {"volume": 20.26, "a": 6.241}, "magnetic_order": "antiferromagnetic"}, {"method": "MS2", "program": "VASP 6.6.1", "notes": ["In our tests on magnetic metals, MS2's runs in VASP on one structure settled in states up to 0.17 eV per atom apart."], "values": {"volume": 19.08, "a": 6.118}, "magnetic_order": "antiferromagnetic"}, {"method": "r²SCAN", "program": "our DFT code", "values": {"volume": 19.26, "a": 6.136}, "magnetic_order": "antiferromagnetic", "vCPU_hours": 0.48, "longest_run": "Our DFT code, r²SCAN single point (12 atoms, 128 k-points, spin-polarised, light settings): 59 s on 4 vCPUs (AMD EPYC)"}, {"method": "r²SCAN", "program": "VASP 6.6.1", "values": {"volume": 19.3, "a": 6.142}, "magnetic_order": "antiferromagnetic"}, {"method": "r²SCAN", "program": "ABINIT 10.8.3", "values": {"volume": 19.3, "a": 6.141}, "magnetic_order": "antiferromagnetic"}, {"method": "r²SCAN+D3", "program": "our DFT code", "values": {"volume": 19.02, "a": 6.111}, "magnetic_order": "antiferromagnetic", "vCPU_hours": 0.51, "longest_run": "Our DFT code, r²SCAN+D3 single point (12 atoms, 128 k-points, spin-polarised, light settings): 62 s on 4 vCPUs (AMD EPYC)"}, {"method": "r²SCAN+D4", "program": "our DFT code", "values": {"volume": 19.09, "a": 6.118}, "magnetic_order": "antiferromagnetic", "vCPU_hours": 0.56, "longest_run": "Our DFT code, r²SCAN+D4 single point (12 atoms, 128 k-points, spin-polarised, light settings): 62 s on 4 vCPUs (AMD EPYC)"}, {"method": "r²SCAN+rVV10", "program": "our DFT code", "values": {"volume": 19.04, "a": 6.113}, "magnetic_order": "antiferromagnetic", "vCPU_hours": 0.51, "longest_run": "Our DFT code, r²SCAN+rVV10 single point (12 atoms, 128 k-points, spin-polarised, light settings): 20 s on 16 vCPUs (Intel Xeon)"}, {"method": "SCAN", "program": "VASP 6.6.1", "values": {"volume": 18.91, "a": 6.099}, "magnetic_order": "antiferromagnetic"}], "hybrid functionals": [{"method": "B3LYP", "program": "our DFT code", "values": {"volume": 20.31, "a": 6.246}, "magnetic_order": "antiferromagnetic", "vCPU_hours": 9.6, "longest_run": "Our DFT code, B3LYP relaxation (6 atoms, 256 k-points, spin-polarised, 8 steps): 15 min on 16 vCPUs (AMD EPYC)"}, {"method": "HSE06", "program": "our DFT code", "values": {"volume": 19.57, "a": 6.17}, "magnetic_order": "antiferromagnetic", "vCPU_hours": 6.3, "longest_run": "Our DFT code, HSE06 relaxation (6 atoms, 256 k-points, spin-polarised, 5 steps): 10 min on 16 vCPUs (Intel Xeon)"}, {"method": "HSE06+D3", "program": "our DFT code", "values": {"volume": 18.87, "a": 6.096}, "magnetic_order": "antiferromagnetic", "vCPU_hours": 6.0, "longest_run": "Our DFT code, HSE06+D3 relaxation (6 atoms, 256 k-points, spin-polarised, 4 steps): 8.3 min on 16 vCPUs (Intel Xeon)"}, {"method": "HSEsol", "program": "our DFT code", "values": {"volume": 19.06, "a": 6.115}, "magnetic_order": "antiferromagnetic", "vCPU_hours": 5.4, "longest_run": "Our DFT code, HSEsol relaxation (6 atoms, 256 k-points, spin-polarised, 4 steps): 10 min on 16 vCPUs (Intel Xeon)"}, {"method": "PBE0", "program": "our DFT code", "values": {"volume": 19.56, "a": 6.168}, "magnetic_order": "antiferromagnetic", "vCPU_hours": 6.8, "longest_run": "Our DFT code, PBE0 relaxation (6 atoms, 256 k-points, spin-polarised, 7 steps): 13 min on 16 vCPUs (AMD EPYC)"}, {"method": "r²SCAN0", "program": "our DFT code", "values": {"volume": 19.43, "a": 6.155}, "magnetic_order": "antiferromagnetic", "vCPU_hours": 8.2, "longest_run": "Our DFT code, r²SCAN0 relaxation (6 atoms, 256 k-points, spin-polarised, 6 steps): 11 min on 16 vCPUs (AMD EPYC)"}, {"method": "r²SCANh", "program": "our DFT code", "values": {"volume": 19.36, "a": 6.147}, "magnetic_order": "antiferromagnetic", "vCPU_hours": 5.7, "longest_run": "Our DFT code, r²SCANh relaxation (6 atoms, 256 k-points, spin-polarised, 4 steps): 8.7 min on 16 vCPUs (Intel Xeon)"}]}, "without_a_value": [{"methods": ["PBE+U in our DFT code"], "why": "Our set-up doesn't run it: PBE+U's Hubbard U and elements' energies were fitted to oxides, and don't hold in an alloy."}, {"methods": ["revTPSS in VASP"], "why": "Our set-up doesn't run it."}, {"methods": ["r²SCAN-L in VASP"], "why": "Our set-up doesn't run it."}, {"methods": ["OFR2 in VASP"], "why": "It gave no result. The electrons did not reach self-consistency."}]}